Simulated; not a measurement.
{"formula": "Zr2Te3", "space_group": "C2/m", "property": "orbital make-up of the electronic states", "method": {"name": "r²SCAN+rVV10, with Löwdin's projections of the states", "program": "our DFT code", "known_error": "In our tests on 61 crystals, our DFT code and VASP agreed within 0.05 eV on a centre and 1 point on a share nine times in ten, but another choice of orbitals often changes a share by 10 to 60% of itself, and typically moves a centre by 0.1 eV, or by 0.3 for an early metal's d and 0.7 for a metal's p."}, "notes": ["Our DFT code projects the states on free atoms' orbitals, made orthogonal by Löwdin's method, and our own script averages over energy, so counts and shares are approximate.", "A shell's centre is the mean energy of the middle 80% of its filled states, over all its element's atoms, and its marks are the means around their 10% and 90% points. Its count includes its share of the bonds, so a formally empty shell has one too.", "Energies are from the Fermi level, and states are counted down to −17 eV. A shell may have gaps between its marks, so its centre is a mean and needn't be a level. Weight in a distant band can pull a mark far out, and the centre too.", "Densities of states are of both spins, and are converged to about 5%, except beside narrow peaks and in dips. Those at the Fermi level are averaged over about 0.1 eV, so beside a steep edge they take in its tail.", "The rest of the states lies in shells that aren't named, such as most elements' outer s, or in no orbital, as between the atoms. Most metals' empty p shells aren't projected on, so their neighbours' counts and shares take in part of that weight.", "These states are calculated without spin–orbit coupling, which would split Te 5p."], "values": {"filled_shells": {"Zr 4d": {"electrons_per_atom": 3.1, "centre_eV": -2.73, "lower_mark_eV": null, "upper_mark_eV": -0.4}, "Te 5s": {"electrons_per_atom": 1.7, "centre_eV": -11.86, "lower_mark_eV": -12.6, "upper_mark_eV": -10.0}, "Te 5p": {"electrons_per_atom": 4.4, "centre_eV": -3.55, "lower_mark_eV": -5.2, "upper_mark_eV": -1.9}}, "states_at_the_fermi_level_per_eV_per_atom": 0.49, "mean_states_per_eV_per_atom_in_ranges_from_the_fermi_level": {"−1.5 to 0 eV": 0.35, "−0.3 to 0 eV": 0.42, "0 to 0.3 eV": 0.71, "0 to 1.5 eV": 0.71}, "shares_at_the_fermi_level_percent": {"Zr 4d": 81, "Te 5p": 13, "Te 5s": 1, "the rest": 5}, "states_at_the_fermi_level_per_eV_per_atom_of_its_element": {"Zr 4d": 0.99, "Te 5s": 0.009, "Te 5p": 0.11}}, "structure": {"cell": {"a": 15.086, "b": 4.038, "c": 10.991, "beta": 122.64}, "sites": [["Zr", "4i", 0.146, 0, 0.3549], ["Zr", "4i", 0.2484, 0, 0.1443], ["Te", "4i", 0.1011, 0, 0.8301], ["Te", "4i", 0.3679, 0, 0.464], ["Te", "4i", 0.3841, 0, 0.8495]], "relaxed_in": "r²SCAN+rVV10", "starting_structure": "a calculated one from the Alexandria database"}, "ground_state": {"method": "r²SCAN+rVV10", "program": "our DFT code", "energy_above_hull_meV_per_atom": 33, "magnetic_order": "none"}, "notes_on_the_results": {"notes": ["Part of Zr 4d lies far down, among the s bands, which pull its lower mark down to −7.3 eV, so that isn't given as a value.", "Within 1.5 eV of the Fermi level the density of states, per eV and atom and averaged over about 0.1 eV, is highest (1.10) at the upper end of that range. Within 1.5 eV of the Fermi level it is lowest (0.10) at −1.00 eV.", "The remaining notes are on the crystal's structure and ground state.", "Another structure of this formula, one from the Materials Project in space group R-3, lies 31 meV per atom below the crystal."]}, "run_times": {"this_property": ["Our DFT code, r²SCAN+rVV10 single point with density of states (10 atoms, 9×9×9 k-mesh, 17×17×17 k-mesh for the density of states): 6.5 min on 16 vCPUs (AMD EPYC)."]}}